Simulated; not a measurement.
{"formula": "LiSbSiO5", "space_group": "C2/c", "property": "orbital make-up of the electronic states", "method": {"name": "r²SCAN, with Löwdin's projections of the states", "program": "our DFT code", "known_error": "In our tests on 61 crystals, our DFT code and VASP agreed within 0.05 eV on a centre and 1 point on a share nine times in ten, but another choice of orbitals often changes a share by 10 to 60% of itself, and typically moves a centre by 0.1 eV, or by 0.3 for an early metal's d and 0.7 for a metal's p."}, "notes": ["Our DFT code projects the states on free atoms' orbitals, made orthogonal by Löwdin's method, and our own script averages over energy, so counts and shares are approximate.", "A shell's centre is the mean energy of the middle 80% of its filled states, over all its element's atoms, and its marks are the means around their 10% and 90% points. Its count includes its share of the bonds, so a formally empty shell has one too.", "What a shell has below the lowest energy that is counted, as in the 2s bands of N, O and F, is left out, so its count can be short.", "Energies are from the valence-band top, and states are counted down to −12 eV, or −17 for Sb 5s. A shell may have gaps between its marks, so its centre is a mean and needn't be a level. Weight in a distant band can pull a mark far out, and the centre too.", "The shares of the highest filled and the lowest empty state are means over any states that are degenerate with them. Those within 0.3 eV can differ, since a flatter band nearby can outweigh that state.", "The rest of the states lies in shells that aren't named, such as most elements' outer s, or in no orbital, as between the atoms. At the lowest empty state it is so large that the named shells are a poor description. Most metals' empty p shells aren't projected on, so their neighbours' counts and shares take in part of that weight.", "These states are calculated without spin–orbit coupling, which would split Sb 5p.", "The remaining notes are on the crystal's structure and ground state.", "The gap in r²SCAN is typically 20 to 30% too narrow, by our tests."], "structure": {"cell": {"a": 7.279, "b": 8.019, "c": 7.258, "beta": 118.94}, "sites": [["Li", "4e", 0, 0.3199, 0.25], ["Sb", "4a", 0, 0, 0], ["Si", "4e", 0, 0.6474, 0.25], ["O", "4e", 0, 0.0846, 0.25], ["O", "8f", 0.0202, 0.2386, 0.5757], ["O", "8f", 0.1912, 0.4875, 0.8568]], "relaxed_in": "r²SCAN", "starting_structure": "a calculated one from the Alexandria database"}, "values": {"filled_shells": {"Sb 5s": {"electrons_per_atom": 0.6, "centre_eV": -8.72, "lower_mark_eV": -9.7, "upper_mark_eV": -5.4}, "Sb 5p": {"electrons_per_atom": 1.1, "centre_eV": -5.28, "lower_mark_eV": -7.3, "upper_mark_eV": -2.8}, "Si 3p": {"electrons_per_atom": 0.9, "centre_eV": -4.17, "lower_mark_eV": -6.6, "upper_mark_eV": -2.0}, "O 2p": {"electrons_per_atom": 5.2, "centre_eV": -2.51, "lower_mark_eV": -6.2, "upper_mark_eV": -0.7}}, "shares_within_0.3_eV_of_the_valence_band_top_percent": {"O 2p": 99, "the rest": 1}, "shares_within_0.3_eV_of_the_conduction_band_bottom_percent": {"Sb 5s": 39, "O 2p": 21, "Si 3p": 2, "the rest": 38}, "shares_of_the_highest_filled_state_percent": {"O 2p": 99, "the rest": 1}, "shares_of_the_lowest_empty_state_percent": {"Sb 5s": 39, "O 2p": 18, "Si 3p": 1, "the rest": 42}}, "ground_state": {"method": "r²SCAN", "program": "our DFT code", "energy_above_hull_meV_per_atom": 2, "magnetic_order": "none"}, "run_times": {"this_property": ["Our DFT code, r²SCAN single point with density of states (16 atoms, 100 k-points, 1,089-point k-mesh for the density of states): 39 s on 16 vCPUs (Intel Xeon)."]}}